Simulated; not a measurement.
{"formula": "BaSeO3", "space_group": "P2_1/m", "property": "Seebeck coefficient against doping and temperature", "of": {"carriers": "holes"}, "method": {"name": "Boltzmann equation at a constant relaxation time, on r²SCAN's bands with spin–orbit coupling", "program": "The DFT code and BoltzTraP2 26.3.1"}, "notes": ["BoltzTraP2 interpolated the bands from 257 k-points that symmetry leaves distinct, and misses further points near the edges by about 1 meV.", "Each mass is that of one parabolic band with as many holes and the same conductivity or Seebeck coefficient.", "The values without an axis are for grains of all orientations side by side. In so low a symmetry the axes are the conductivity's principal ones, which are found anew at each doping and temperature.", "While one sign of carrier conducts, the coefficient depends on how the relaxation time changes with energy, and not on its length. The second set of values has scattering in proportion to the density of states, which in doped crystals missed measurements by more, nearly always falling short, and sometimes had the wrong sign.", "Doping only moves the Fermi level in the static crystal's bands, which is crude at 10²¹ per cm³. Phonon drag and polarons are left out, and whether the crystal can be so doped or so heated isn't calculated.", "The remaining notes are on the crystal's structure and ground state.", "The gap in r²SCAN is typically 20 to 30% too narrow, by our tests."], "caution": "Some of these results are doubtful; see the notes after them.", "values": {"net_doping_per_cm3": [1e+18, 1e+19, 1e+20, 1e+21], "seebeck_coefficient_microvolt_per_K": {"300 K": [654, 456, 261, 91], "600 K": [735, 536, 339, 152], "900 K": [779, 580, 382, 189]}, "seebeck_coefficient_with_scattering_by_density_of_states_microvolt_per_K": {"300 K": [607, 409, 218, 54], "600 K": [687, 489, 292, 106], "900 K": [733, 535, 337, 145]}, "seebeck_coefficient_by_axis_microvolt_per_K": {"best conducting": {"300 K": [656, 458, 262, 93], "600 K": [739, 540, 343, 157], "900 K": [782, 583, 386, 192]}, "second": {"300 K": [652, 454, 258, 78], "600 K": [716, 517, 319, 124], "900 K": [751, 552, 354, 157]}, "third": {"300 K": [657, 460, 266, 114], "600 K": [766, 568, 372, 190], "900 K": [818, 620, 422, 230]}}, "conductivity_over_relaxation_time_1e18_per_ohm_m_s": {"300 K": [0.012, 0.12, 1.2, 10], "600 K": [0.01, 0.1, 0.99, 8.8], "900 K": [0.0082, 0.082, 0.81, 7.4]}, "conductivity_over_relaxation_time_by_axis_1e18_per_ohm_m_s": {"best conducting": {"300 K": [0.018, 0.18, 1.8, 16], "600 K": [0.015, 0.15, 1.5, 14], "900 K": [0.013, 0.13, 1.3, 12]}, "second": {"300 K": [0.014, 0.14, 1.3, 11], "600 K": [0.01, 0.1, 1.0, 8.4], "900 K": [0.0076, 0.076, 0.75, 6.3]}, "third": {"300 K": [0.0048, 0.048, 0.47, 4.4], "600 K": [0.0046, 0.046, 0.46, 4.5], "900 K": [0.0044, 0.044, 0.44, 4.4]}}, "fermi_level_below_the_valence_band_top_eV": {"300 K": [-0.14, -0.08, -0.01, 0.09], "600 K": [-0.33, -0.21, -0.09, 0.06], "900 K": [-0.54, -0.36, -0.18, 0.02]}, "conductivity_mass_in_electron_masses": {"300 K": [2.3, 2.3, 2.3, 2.7], "600 K": [2.8, 2.8, 2.8, 3.2], "900 K": [3.4, 3.4, 3.5, 3.8]}, "seebeck_mass_in_electron_masses": {"300 K": [3.5, 3.5, 3.5, 3.2], "600 K": [3.2, 3.2, 3.2, 3.1], "900 K": [3.0, 3.0, 3.0, 2.9]}, "highest_power_factor_over_relaxation_time_1e10_W_per_m_K2_s": {"300 K": 10, "600 K": 21, "900 K": 27}, "doping_at_that_power_factor_per_cm3": {"300 K": 4e+20, "600 K": 8e+20, "900 K": 1e+21}, "seebeck_coefficient_at_that_power_factor_microvolt_per_K": {"300 K": 160, "600 K": 169, "900 K": 189}, "gap_of_these_bands_eV": 4.36}, "structure": {"cell": {"a": 4.71, "b": 5.658, "c": 6.866, "beta": 107.11}, "sites": [["Ba", "2e", 0.1566, 0.25, 0.292], ["Se", "2e", 0.4322, 0.25, 0.838], ["O", "2e", 0.8069, 0.25, 0.8808], ["O", "4f", 0.3236, 0.017, 0.6768]], "relaxed_in": "r²SCAN", "starting_structure": "a calculated one from the Materials Project"}, "ground_state": {"method": "r²SCAN", "program": "dft", "energy_above_hull_meV_per_atom": 0, "magnetic_order": "none"}, "notes_on_the_results": {"notes": ["The bands have a gap of 4.36 eV, against a gap of 4.36 eV without spin–orbit coupling.", "Within 0.3 eV of their top, the valence bands have maxima at a point near k = (0.5, 0.28, −0.5) (2 valleys). Here k is in the reciprocal axes of the conventional cell. Valleys with a barrier of under 15 meV between them count as one.", "The highest power factor is sought among the dopings of 10¹⁷ to 10²¹ per cm³ that give the coefficient the carriers' own sign, and leave the Fermi level within 0.5 eV of the gap. At 900 K it is still rising at one of those limits."], "on_the_method": {"known_error": "In our only tests with gaps over 1 eV in r²SCAN, on three oxides and TiCoSb, whose gaps reach 2.2 eV, it fell short of all 14 measured coefficients, typically by a third."}}, "run_times": {"this_property": ["r²SCAN+SOC single point with band energies, 3 runs (10 atoms, 60 k-points): from 12 s (bands at 21 k-points) to 33 s (bands at 194 k-points) on 16 vCPUs (AMD EPYC), summing to 62 s.", "BoltzTraP2, band interpolation and Boltzmann transport (10 atoms, 9 bands, 257 irreducible k-points): 7 s on 4 vCPUs (AMD EPYC).", "BoltzTraP2, band interpolation and search for valleys (10 atoms, 9 bands, 257 irreducible k-points): 3 s on 4 vCPUs (AMD EPYC).", "Together these used 17 vCPU-minutes."]}}